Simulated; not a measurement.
{"formula": "VSbS2", "space_group": "C2/c", "property": "Mössbauer parameters", "of": {"nucleus": "121Sb"}, "method": {"name": "r²SCAN", "program": "dft", "known_error": "In our tests its isomer shifts missed 16 measured ones by 0.5 mm/s on average, and its quadrupole couplings missed 83 measured ones of various elements, three of them Sb's, by 10% in the median."}, "notes": ["The parameters are for atoms at rest. Velocities are for the γ ray of 37.13 keV. The coupling is eQVzz, for the ground level's tabulated quadrupole moment Q of −543 mb (Stone, IAEA, INDC(NDS)-0833, 2021).", "The hyperfine field rests on the calculated magnetic order, leaves out its orbital and dipolar parts, and isn't given as a value. At Sb in Pd₂MnSb it was 15% too large (Phys. Rev. C 13, OSTI 7362589).", "The isomer shift is against InSb, from the density at the nucleus by a straight line that is fitted to the measured shifts of 16 sites. In our tests that line put InSb itself at +0.47 mm/s, and not at zero. How well it ranks similar crystals hasn't been tested.", "Spin–orbit coupling is left out, which can move the gradients at and beside Sb. In our tests it moved some heavy elements' by next to nothing, and Bi's in Bi₂Se₃ by over half.", "The gradients are those of the magnetic state, whose order, uneven filling of the orbitals or slight distortion can give a site a gradient or an asymmetry that the structure's symmetry forbids.", "The remaining notes are on the crystal's structure and ground state.", "Without a U, r²SCAN can turn an insulating sulfide or selenide with moments into a metal, as r²SCAN did GaV₄S₈ in our tests, though most such metals had no gap in HSE06 either.", "r²SCAN can give a metal moments that are too large, or that the real one lacks, and can choose the wrong order."], "caution": "The crystal's structure or ground state is in some doubt; see the notes after the results.", "values": {"sites": {"Sb": {"isomer_shift_mm_per_s": -4.94, "quadrupole_coupling_mm_per_s": -11.54, "Vzz_1e21_V_per_m2": 26.3, "asymmetry": 0.07, "Vzz_axis": "towards a neighbouring S", "contact_hyperfine_field_T": null}}}, "structure": {"cell": {"a": 16.488, "b": 3.354, "c": 6.075, "beta": 98.66}, "sites": [["V", "4c", 0.25, 0.25, 0], ["Sb", "4e", 0, 0.1425, 0.25], ["S", "8f", 0.1656, 0.2438, 0.2985]], "relaxed_in": "r²SCAN", "starting_structure": "a calculated one from the Alexandria database"}, "ground_state": {"method": "r²SCAN", "program": "dft", "energy_above_hull_meV_per_atom": 83, "magnetic_order": "antiferromagnetic"}, "notes_on_the_results": {"notes": ["At Sb the calculation gives a contact hyperfine field of zero.", "By Löwdin's projections, Sb's valence shell holds 1.87 s and 2.82 p electrons, of which the p orbital along the axis of Vzz holds 0.74 electrons, and the two across it 1.04 each on average. These counts move charge from anions to cations, so they compare only between sites with like neighbours, and to about 0.03 electron. In our tests such counts followed large changes of a gradient, but not always those of about 10%. In a few test crystals an s electron was worth about −19 mm/s of shift, and a p electron +1.", "The remaining notes are on the crystal's structure and ground state.", "Against the structure on which the magnetic orders were first compared, the lowest one's relaxation strains the crystal by up to 3.0% and shifts atoms by up to 0.05 Å."]}, "run_times": {"this_property": ["r²SCAN single point with electric field gradients, 2 runs (8 atoms, spin-polarised): 69 s (1,152 k-points) and 5.3 min (2,688 k-points) on 16 vCPUs.", "r²SCAN single point (8 atoms, 576 k-points, spin-polarised): 46 s on 16 vCPUs (AMD EPYC).", "Together these used 1.9 vCPU-hours."]}}